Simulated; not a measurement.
{"formula": "CaW2O6", "space_group": "C2/m", "property": "a calculation that gave no result", "of": {"calculation": "magnetocrystalline anisotropy", "settings": {"functional": "r2SCAN", "self-consistent": false}}, "method": {"name": "magnetocrystalline anisotropy, for the crystal as relaxed in r²SCAN+U (U = 3 eV on W)", "program": "dft"}, "notes": ["The remaining notes are on the crystal's structure and ground state.", "The gap in r²SCAN+U may be too narrow, but a U on Mo or W can also open a gap in a crystal that is really a metal.", "The magnetic orders were compared without spin–orbit coupling, which is strong on W, and can change which is lowest.", "r²SCAN+U can choose the wrong magnetic order, or give one to a crystal that really has none.", "A U can give moments to a compound with one d electron that really has none, as it does the metal SrVO₃, and VO₂, whose ions really pair.", "With a U, an order of the d orbitals can distort a crystal far more than it really does."], "caution": "The crystal's structure or ground state is in some doubt; see the notes after the results.", "structure": {"cell": {"a": 5.1, "b": 9.525, "c": 4.907, "beta": 91.25}, "sites": [["Ca", "2a", 0, 0, 0], ["W", "4h", 0, 0.3407, 0.5], ["O", "4i", 0.3701, 0, 0.7177], ["O", "8j", 0.1894, 0.182, 0.2867]], "relaxed_in": "r²SCAN+U (U = 3 eV on W)", "starting_structure": "a calculated one from the Alexandria database"}, "ground_state": {"method": "r²SCAN+U", "program": "dft", "energy_above_hull_meV_per_atom": 84, "magnetic_order": "ferromagnetic", "kind_of_order_is_decided_in_this_method": false}, "notes_on_the_results": {"notes": ["The anisotropy is not settled, since second variation couldn't be solved, and self-consistent runs alone aren't made for an order of so low a symmetry. The finest k-mesh has 64 points, with a smearing of 0.05 eV.", "The remaining notes are on the crystal's structure and ground state.", "The crystal's relaxation began in space group P-31m with 9 atoms in the primitive cell, and didn't keep that symmetry.", "The magnetic order is undecided, since an order that lay near or below parallel spins in rougher runs has no final run on this structure.", "A U works against bonds between atoms of Mo or W, and favours moments in their place: in our tests with r²SCAN, it removed the pairs of MoO₂'s measured structure, and took the real La₂Mo₂O₇ from 9 to 67 meV per atom above the hull. Here such atoms have moments and lie near enough to bond, so those moments, the structure and any gap may be false, and the crystal may seem more stable than it is."]}, "run_times": {"this_calculation": ["r²SCAN single point with force-theorem magnetic anisotropy, stopped by an error (18 atoms, 48 k-points, spin-polarised): 30 s on 16 vCPUs (AMD EPYC).", "r²SCAN single point (18 atoms, 48 k-points, spin-polarised): 89 s on 4 vCPUs (Intel Xeon).", "r²SCAN single point (18 atoms, 64 k-points, spin-polarised): 15 s on 16 vCPUs (AMD EPYC).", "pymatgen, Ewald sums of magnetic dipoles: 1 s on 4 vCPUs (AMD EPYC).", "Together these used 18 vCPU-minutes."]}}